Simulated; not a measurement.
{"formula": "Ta2Ni3S8", "space_group": "Pbam", "property": "Seebeck coefficient against doping and temperature", "of": {"carriers": "holes"}, "method": {"name": "Boltzmann equation at a constant relaxation time, on HSE06's bands with spin–orbit coupling, as our own script fitted them to its levels and r²SCAN's", "program": "The DFT code and BoltzTraP2 26.3.1", "known_error": "In our tests on 16 doped crystals with gaps under 1 eV in r²SCAN, it missed 66 measured coefficients by 20 μV/K in the median, and nine in ten by under 70."}, "notes": ["BoltzTraP2 interpolated the bands from 267 k-points that symmetry leaves distinct, and misses further points near the edges by about 2 meV.", "Each mass is that of one parabolic band with as many holes and the same conductivity or Seebeck coefficient. Those are of the holes alone, and count the undoped crystal's own among them.", "The values without an axis are for grains of all orientations side by side.", "While one sign of carrier conducts, the coefficient depends on how the relaxation time changes with energy, and not on its length. The second set of values has scattering in proportion to the density of states, which in doped crystals missed measurements by more, nearly always falling short, and sometimes had the wrong sign.", "The highest power factor is sought among the dopings of 10¹⁷ to 10²¹ per cm³ that give the coefficient the carriers' own sign, and leave the Fermi level within 0.5 eV of the gap.", "Doping only moves the Fermi level in the static crystal's bands, which is crude at 10²¹ per cm³. Phonon drag and polarons are left out, and whether the crystal can be so doped or so heated isn't calculated."], "caution": "Some of these results are doubtful; see the notes after them.", "structure": {"cell": {"a": 10.36, "b": 14.264, "c": 3.327}, "sites": [["Ni", "2a", 0, 0, 0], ["Ni", "4g", 0.1484, 0.2681, 0], ["Ta", "4h", 0.1888, 0.8742, 0.5], ["S", "4g", 0.015, 0.8455, 0], ["S", "4g", 0.2122, -0.0002, 0], ["S", "4h", 0.0788, 0.3604, 0.5], ["S", "4h", 0.2321, 0.7086, 0.5]], "relaxed_in": "r²SCAN", "starting_structure": "a measured one from the Crystallography Open Database"}, "values": {"net_doping_per_cm3": [1e+18, 1e+19, 1e+20, 1e+21], "seebeck_coefficient_microvolt_per_K": {"300 K": [624, 426, 231, 49], "600 K": [684, 486, 288, 94], "900 K": [266, 518, 328, 139]}, "seebeck_coefficient_with_scattering_by_density_of_states_microvolt_per_K": {"300 K": [577, 379, 187, 54], "600 K": [662, 464, 268, 93], "900 K": [-55, 488, 310, 122]}, "seebeck_coefficient_by_axis_microvolt_per_K": {"a": {"300 K": [601, 403, 207, 22], "600 K": [655, 457, 258, 58], "900 K": [442, 490, 295, 104]}, "b": {"300 K": [616, 417, 220, 9], "600 K": [655, 456, 256, 40], "900 K": [498, 481, 284, 82]}, "c": {"300 K": [662, 464, 269, 90], "600 K": [727, 529, 330, 133], "900 K": [120, 551, 366, 170]}}, "conductivity_over_relaxation_time_1e18_per_ohm_m_s": {"300 K": [0.02, 0.2, 1.9, 13], "600 K": [0.014, 0.14, 1.4, 10], "900 K": [0.018, 0.11, 1.1, 9.1]}, "conductivity_over_relaxation_time_by_axis_1e18_per_ohm_m_s": {"a": {"300 K": [0.021, 0.21, 1.9, 9.4], "600 K": [0.012, 0.12, 1.2, 6.9], "900 K": [0.012, 0.084, 0.81, 5.6]}, "b": {"300 K": [0.021, 0.21, 2.0, 11], "600 K": [0.013, 0.13, 1.3, 7.3], "900 K": [0.012, 0.089, 0.85, 5.5]}, "c": {"300 K": [0.017, 0.17, 1.8, 18], "600 K": [0.017, 0.17, 1.7, 17], "900 K": [0.032, 0.17, 1.7, 16]}}, "undoped_seebeck_coefficient_microvolt_per_K": {"600 K": -441, "900 K": -361}, "undoped_seebeck_coefficient_with_scattering_by_density_of_states_microvolt_per_K": {"600 K": -741, "900 K": -542}, "undoped_seebeck_coefficient_by_axis_microvolt_per_K": {"a": {"600 K": 110, "900 K": -121}, "b": {"600 K": 196, "900 K": 26}, "c": {"600 K": -695, "900 K": -478}}, "undoped_conductivity_over_relaxation_time_1e18_per_ohm_m_s": {"600 K": 0.00036, "900 K": 0.019}, "undoped_conductivity_over_relaxation_time_by_axis_1e18_per_ohm_m_s": {"a": {"600 K": 0.00016, "900 K": 0.0084}, "b": {"600 K": 0.00016, "900 K": 0.0074}, "c": {"600 K": 0.00076, "900 K": 0.042}}, "undoped_carriers_of_each_sign_per_cm3": {"600 K": 7300000000000000.0, "900 K": 4.3e+17}, "fermi_level_below_the_valence_band_top_eV": {"300 K": [-0.13, -0.07, -0.01, 0.1], "600 K": [-0.32, -0.2, -0.07, 0.08], "900 K": [-0.5, -0.34, -0.16, 0.06]}, "conductivity_mass_in_electron_masses": {"300 K": [1.4, 1.4, 1.5, 2.2], "600 K": [2.0, 2.0, 2.0, 2.7], "900 K": [2.5, 2.5, 2.5, 3.1]}, "seebeck_mass_in_electron_masses": {"300 K": [2.7, 2.7, 2.7, 1.7], "600 K": [2.2, 2.2, 2.1, 1.7], "900 K": [2.0, 2.0, 2.0, 1.8]}, "highest_power_factor_over_relaxation_time_1e10_W_per_m_K2_s": {"300 K": 11, "600 K": 15, "900 K": 19}, "doping_at_that_power_factor_per_cm3": {"300 K": 2e+20, "600 K": 3e+20, "900 K": 6e+20}, "seebeck_coefficient_at_that_power_factor_microvolt_per_K": {"300 K": 174, "600 K": 190, "900 K": 183}, "gap_of_these_bands_eV": 1.08}, "ground_state": {"method": "r²SCAN", "program": "dft", "energy_above_hull_meV_per_atom": 0, "magnetic_order": "none"}, "notes_on_the_results": {"notes": ["The bands are r²SCAN's, corrected by a fit to HSE06's own levels at 60 k-points. Near the edges the fit misses a point that is left out of it by about 28 meV, on average.", "The bands have a gap of 1.08 eV, against a gap of 0.70 eV in r²SCAN with spin–orbit coupling.", "Within 0.3 eV of their top, the valence bands have maxima at the zone-boundary point k = (0.5, 0, 0) (one valley, shared by 2 bands), at the zone-boundary point k = (0, 0.5, 0) (one valley, shared by 2 bands, 0.04 eV lower), at Γ (one valley, 0.21 eV lower) and at the zone-boundary point k = (0, 0.5, 0) (one valley, 0.29 eV lower). Here k is in the reciprocal axes of the conventional cell. Near the valence band's top the fit misses one of HSE06's own levels by 72 meV, so a valley there may be only the fit's, and the holes' masses and coefficients may be well off. Valleys with a barrier of under 15 meV between them count as one.", "The undoped crystal's own electrons and holes change the coefficient by 10 μV/K or more up to 10¹⁸ per cm³ at 900 K, and the second set's often at heavier doping and lower temperature too. Those values hang on the gap, and on giving electrons and holes the same relaxation time.", "The undoped values hang on the gap, and the coefficient above all on the assumption that electrons and holes have the same relaxation time. At 600 K they hold only for a perfect crystal, since a real one's defects can outnumber so few carriers. At 600 K the coefficient can be tens of μV/K off, since the sums count no state over 18 kT from the Fermi level. At 300 K the gap is too wide for the sums to give them.", "The remaining notes are on the crystal's structure and ground state.", "At its size, the gap in r²SCAN is typically 20 to 40% too narrow, by our tests, and can be under half the real one."]}, "run_times": {"this_property": ["r²SCAN+SOC single point with band energies, 10 runs (26 atoms, 40 k-points): from 25 s (bands at 6 k-points) to 1.9 min (bands at 24 k-points) on 16 vCPUs, summing to 11 min.", "Gaussian-process model of a hybrid's correction to the bands, 5 runs: 1 to 4 s each on 4 vCPUs (AMD EPYC), summing to 13 s.", "HSE06+SOC single point with band energies, 9 runs (26 atoms, 10 k-points, bands at 6 k-points, light settings): 94 s to 2.6 min each on 32 vCPUs (AMD EPYC), summing to 17 min.", "BoltzTraP2, band interpolation and Boltzmann transport (26 atoms, 24 bands, 267 irreducible k-points): 5 s on 4 vCPUs (AMD EPYC).", "BoltzTraP2, band interpolation and search for valleys (26 atoms, 24 bands, 267 irreducible k-points): 3 s on 4 vCPUs (AMD EPYC).", "Together these used 12 vCPU-hours."]}}